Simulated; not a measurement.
{"formula": "Li2MnSiO4", "space_group": "Pmn2_1", "property": "piezoelectric response", "method": {"name": "r²SCAN+U (U = 1.7 eV on Mn), from the Berry phases and stresses of strained cells, the Born charges and the vibrations at Γ, at 0 K, with those charges from Berry phases, and with the electronic permittivity in HSE06, in its magnetic order and averaged over that order's domains", "program": "dft", "known_error": "In our tests of r²SCAN on three crystals like wurtzite, d₃₃ was 2 to 20% from the measured one, and a soft crystal's coefficients, or those whose electrons' and atoms' parts largely cancel, can be much further off; none of those tests was on a magnet."}, "notes": ["Perturbation theory here doesn't take r²SCAN with spin, so the electronic permittivity, on which k² and g rest in part, is HSE06's. In our tests HSE06's electronic permittivity was 5% below the measured one in MnO, and 7 to 25% below PBEsol+U's in four oxides.", "The coefficients are the independent ones of one structural domain, in Voigt's notation, with x along a and y in the plane of a and b. e is for a held strain, and d for a free crystal. Both change sign in the inverted crystal.", "The remaining notes are on the crystal's structure and ground state.", "In our tests on oxides of divalent Mn or Ni, the gap in r²SCAN with a U was mostly too narrow, by up to 1.8 eV.", "r²SCAN+U can choose the wrong magnetic order, or give one to a crystal that really has none."], "values": {"largest_longitudinal_e_C_per_m2": 0.95, "largest_longitudinal_d_pC_per_N": 9.3, "largest_shear_d_pC_per_N": 11.8, "size_of_hydrostatic_d_pC_per_N": 1.2, "largest_longitudinal_g_mV_m_per_N": 123, "largest_thickness_coupling_k2_percent": 8.5, "largest_shear_thickness_coupling_k2_percent": 11.7, "largest_clamped_film_e31f_C_per_m2": 0.98, "largest_harvesting_figure_GPa": 14.0, "e_C_per_m2": {"e15": -0.28, "e24": -0.32, "e31": -0.52, "e32": -0.42, "e33": 0.95}, "d_pC_per_N": {"d15": -5.5, "d24": -8.7, "d31": -4.6, "d32": -3.5, "d33": 9.3}, "elastic_constants_GPa": {"C11": 205, "C12": 78.6, "C13": 74.6, "C22": 131, "C23": 43.7, "C33": 156, "C44": 37.1, "C55": 50.7, "C66": 50.1}}, "structure": {"cell": {"a": 6.312, "b": 5.343, "c": 4.968}, "sites": [["Li", "4b", 0.2492, 0.1691, 0], ["Mn", "2a", 0, 0.3297, 0.4971], ["Si", "2a", 0, 0.6793, 0.0071], ["O", "2a", 0, 0.3839, 0.913], ["O", "2a", 0, 0.6875, 0.3365], ["O", "4b", 0.2118, 0.8212, 0.8932]], "relaxed_in": "r²SCAN+U (U = 1.7 eV on Mn)", "starting_structure": "a measured one from the Crystallography Open Database"}, "ground_state": {"method": "r²SCAN+U", "program": "dft", "energy_above_hull_meV_per_atom": 0, "magnetic_order": "antiferromagnetic"}, "notes_on_the_results": {"notes": ["The longitudinal e is largest in size along c, at +0.95 C/m². Of that, −0.36 comes from the electrons with the atoms held, and +1.31 from the atoms' shifts.", "A plate's most nearly longitudinal thickness vibration has a coupling k² of up to 8.5%, with the plate's normal along c. Along it, the static permittivity with the cell held is 7.1, and the stiffness against stretching is 156 GPa. A shear thickness vibration's k² is up to 11.7%, with the normal along (x, y, z) = (0.53, 0.00, 0.85). Its motion is along (x, y, z) = (0.81, 0.00, −0.58), with an e of 0.65 C/m² in size and a stiffness at zero field of 51.9 GPa. The static permittivity along that normal is 6.9.", "In a film that its substrate holds in the plane, the transverse coefficient e₃₁,f, which is the charge on its faces for a stretch in the plane, is up to 0.98 C/m² in size, with the film's normal along c. With that normal, e₃₁,f is −0.98 C/m² for a stretch along (x, y, z) = (1.00, 0.00, 0.00), against −0.68 for one across that. Of the −0.98, +0.36 comes from the electrons with the atoms held, and −1.34 from the atoms' shifts. The harvesting figure e₃₁,f²/ε is up to 14.0 GPa, with the normal along c, where the film's relative permittivity is 7.7.", "In size, the largest longitudinal d is 9.3 pC/N, along c. The largest voltage coefficient g of a plate with electrodes on its faces, which is d over the free crystal's permittivity, both along its normal, is 123 mV m/N, along c. The largest shear coefficient of any cut is 11.8 pC/N in size, with the field along (x, y, z) = (0.53, 0.00, 0.85), and the shear in a plane that contains the field. The hydrostatic coefficient, which is the polarisation that an equal pressure on all sides gives, is 1.2 pC/N in size. For a field along the polar axis, in whichever sense gives the larger result, the least of the three principal strain coefficients is −4.6 pC/N.", "For comparison, the crystal was relaxed again and calculated wholly in PBEsol, with a U of 3.9 eV on Mn. Its volume there is 0.4% larger. Its gap on the k-mesh is then 3.65 eV. That gives a largest longitudinal e of 0.95 C/m² and d of 9.8 pC/N. That relaxation, and any run in PBEsol with phonons or Berry phases, count in this record's times, but not in its values."]}, "run_times": {"this_property": ["r²SCAN+U finite-difference Γ-point phonons with their ground state (32 atoms, 32 k-points, spin-polarised): 7.5 min on 16 vCPUs (Intel Xeon).", "r²SCAN+U single point with Berry-phase polarisation, 58 runs (32 atoms, 4×4×4 k-mesh, spin-polarised): 13 to 60 s each on 16 vCPUs, summing to 29 min.", "HSE06 single point (32 atoms, 2×2×2 k-mesh, spin-polarised): 32 s on 16 vCPUs (Intel Xeon).", "HSE06 DFPT permittivity and Born charges with their ground state (32 atoms, 2×2×2 k-mesh, further k-points of its own for the field's response, spin-polarised): 8.1 min on 16 vCPUs (Intel Xeon).", "PBEsol+U single point (32 atoms, 32 k-points, spin-polarised): 21 s on 4 vCPUs (AMD EPYC).", "PBEsol+U single point (32 atoms, 5×5×5 k-mesh, spin-polarised): 21 s on 16 vCPUs (AMD EPYC).", "PBEsol+U relaxation (32 atoms, 32 k-points, spin-polarised, 6 steps): 16 s on 16 vCPUs (AMD EPYC).", "PBEsol+U single point with band energies, 2 runs (32 atoms, 5×5×5 k-mesh, spin-polarised): 23 s (bands at 16 k-points) and 45 s (bands at 73 k-points) on 16 vCPUs (AMD EPYC).", "PBEsol+U DFPT Γ-point phonons, permittivity and Born charges with their ground state (32 atoms, 32 k-points, further k-points of its own for the field's response, spin-polarised): 99 s on 16 vCPUs (Intel Xeon).", "PBEsol+U single point with Berry-phase polarisation, 9 runs (32 atoms, 48 k-points, spin-polarised): 7 to 23 s each on 16 vCPUs, summing to 98 s.", "Together these used 13 vCPU-hours."]}}